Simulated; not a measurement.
{"formula": "Y7Cu3", "space_group": "P6_3mc", "property": "magnetic moments under pressure", "method": {"name": "r²SCAN, from cells of slightly less and more volume with the shape and atoms relaxed, at 0 K", "program": "dft", "known_error": "In our tests of r²SCAN on three strongly magnetic metals, the net moment's fall with pressure was within 12% of the measured one in two of them, but three times too small in YFe₂, and in 29 crystals whose d ln m/d ln V was 1 or more, another meta-GGA found no magnetic order in half, and typically differed by a factor of two in the rest."}, "notes": ["The remaining notes are on the crystal's structure and ground state.", "r²SCAN can give a metal moments that are too large, or that the real one lacks, and can choose the wrong order."], "structure": {"cell": {"a": 9.863, "c": 6.315}, "sites": [["Y", "2b", "1/3", "2/3", 0], ["Y", "6c", 0.1271, 0.8729, 0.1787], ["Y", "6c", 0.46, 0.54, 0.5002], ["Cu", "6c", 0.1901, 0.8099, 0.76]], "relaxed_in": "r²SCAN", "starting_structure": "a calculated one from the Alexandria database"}, "values": {"log_moment_slope_with_log_volume": 0.28, "hydrostatic_bulk_modulus_GPa": 52.6}, "ground_state": {"method": "r²SCAN", "program": "dft", "energy_above_hull_meV_per_atom": 31, "magnetic_order": "ferromagnetic"}, "notes_on_the_results": {"notes": ["With 2% less and more volume (steps of 0.02 in ln V), and the shape and atoms relaxed, in the same magnetic order, the pressure changes by +1.09 and −1.02 GPa, which is a bulk modulus of 52.6 GPa. Each 1% of volume changes a by 0.32% and c by 0.37%.", "The integral of the spin density's size, which is 0.33 μB per atom, changes by −0.61% when squeezed and by +0.53% when stretched, so d ln m/d ln V is 0.28. The net moment changes by −0.041 and +0.044 μB per formula unit."]}, "run_times": {"this_property": ["r²SCAN relaxation in a fixed cell, 5 runs (20 atoms, 200 k-points, spin-polarised): from 1.7 min to 5.0 min (both of those: 4 steps) on 16 vCPUs, summing to 15 min."]}}